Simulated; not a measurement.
{"formula": "Pr3SiN3Se2", "space_group": "R-3", "property": "electric field gradients and quadrupole couplings", "method": {"name": "r²SCAN", "program": "our DFT code", "known_error": "In our tests on 74 crystals, 83 quadrupole couplings of various elements lay typically 10% from the measured ones, and within 25% four times in five, though small ones can be far off."}, "notes": ["The gradients are for atoms at rest. Vzz is the tensor's principal value of largest size. A coupling is the size of eQVzz/h, for the isotope's tabulated quadrupole moment Q (Stone, IAEA, INDC(NDS)-0833, 2021). A site's number counts its element's sites in the structure's order.", "Any hyperfine field from the 4f moments of Pr is left out.", "The remaining notes are on the crystal's structure and ground state.", "Pr is calculated as trivalent, with its 4f electrons held in the core, so their moment and levels are left out. Its PAW file is pslibrary's, regenerated with an added f projector that was set by agreement with VASP.", "The gap in r²SCAN is usually too narrow, but the 4f levels that are left out, above all Pr's and Tb's, can really lie inside a wide gap, and make the real one narrower still."], "caution": "Some of these results are doubtful; see the notes after them.", "values": {"sites": {"Pr1": {"Vzz_1e21_V_per_m2": null}, "Pr2": {"Vzz_1e21_V_per_m2": null}, "Pr3": {"Vzz_1e21_V_per_m2": null}, "Si": {"Vzz_1e21_V_per_m2": 1.28, "asymmetry": 0.77}, "N1": {"Vzz_1e21_V_per_m2": -1.99, "asymmetry": 0.61, "Vzz_axis": "at 81° to its shortest bond (to Si)", "isotope": "14N", "quadrupole_coupling_size_MHz": 0.983, "highest_NQR_line_MHz": 0.887}, "N2": {"Vzz_1e21_V_per_m2": 0.76, "asymmetry": 0.87, "Vzz_axis": "at 35° to its shortest bond (to Si)", "isotope": "14N", "quadrupole_coupling_size_MHz": 0.375, "highest_NQR_line_MHz": 0.362}, "N3": {"Vzz_1e21_V_per_m2": 0.75, "asymmetry": 0.96, "Vzz_axis": "at 57° to its shortest bond (to Si)", "isotope": "14N", "quadrupole_coupling_size_MHz": 0.371, "highest_NQR_line_MHz": 0.367}, "Se1": {"Vzz_1e21_V_per_m2": -3.93, "asymmetry": 0.97}, "Se2": {"Vzz_1e21_V_per_m2": 5.52, "asymmetry": 0.65}}}, "structure": {"cell": {"a": 19.085, "c": 10.568}, "sites": [["Pr", "18f", 0.0132, 0.1481, 0.1112], ["Pr", "18f", 0.0185, 0.2524, 0.805], ["Pr", "18f", 0.0691, 0.8463, 0.5414], ["Si", "18f", 0.006, 0.0932, 0.7054], ["N", "18f", 0.0059, 0.0915, 0.325], ["N", "18f", 0.0083, 0.1196, 0.8679], ["N", "18f", 0.0196, 0.1778, 0.6254], ["Se", "18f", 0.0401, 0.2925, 0.2889], ["Se", "18f", 0.0407, 0.5408, 0.6656]], "relaxed_in": "r²SCAN", "starting_structure": "a measured one from the Crystallography Open Database"}, "ground_state": {"method": "r²SCAN", "program": "our DFT code", "energy_above_hull_meV_per_atom": 0, "magnetic_order_without_4f_moments": "none"}, "notes_on_the_results": {"notes": ["In 10²¹ V/m², Vzz comes out as −9.91 (asymmetry 0.63) at Pr1, +13.4 (asymmetry 0.75) at Pr2 and −22.1 (asymmetry 0.84) at Pr3. That isn't given as a value, since the 4f electrons are frozen as a round shell, which leaves out their own gradient.", "By Löwdin's projections, N1's p orbital along the axis of Vzz holds 1.56 electrons, and the two across it 1.47 each on average; N2's p orbital along the axis of Vzz holds 1.44 electrons, and the two across it 1.47 each on average; N3's p orbital along the axis of Vzz holds 1.45 electrons, and the two across it 1.46 each on average. These counts move charge from anions to cations, so they compare only between sites with like neighbours, and to about 0.03 electron. In our tests an imbalance of under 0.2 electron followed the gradient poorly.", "Where the asymmetry is near 1, Vzz's sign and axis say little."]}, "run_times": {"this_property": ["Our DFT code, r²SCAN single point with electric field gradients (54 atoms, 54 k-points): 38 s on 16 vCPUs (Intel Xeon).", "Our DFT code, r²SCAN single point (54 atoms, 54 k-points): 54 s on 16 vCPUs (AMD EPYC).", "Together these used 25 vCPU-minutes."]}}